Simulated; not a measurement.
{"formula": "SnO2", "space_group": "Pa-3", "property": "point defect", "of": {"defect": "N on O's site"}, "method": {"name": "r²SCAN supercell at one k-point, searched from several starting structures in PBEsol, relaxed in VASP, given its energies by single points in our DFT code, corrected for its size, and set against HSE06's band edges", "program": "VASP 6.6.1 for the supercells' structures, with our DFT code for their energies, our DFT code for the band edges and the permittivity, and pydefect 0.10.1 for the correction", "known_error": "Twenty-four acceptors' levels were 0.26 eV from measured ones on average, and mostly too deep; formation energies were 0.5 eV off for Schottky and Frenkel pairs, nearly all in halides, and a like calculation of neutral oxygen vacancies was 0.8 eV off. All those tests but the oxygen vacancies' had VASP's energies for the supercells, and not our DFT code's. The cells weren't relaxed again in our DFT code, which would usually change the energies only slightly."}, "notes": ["No charge more positive than +3 was calculated, though it may reach one, so a level may be missing, and the formation energy too high. Only the nearest neighbours are listed, so longer bonds may be left out. HSE06 often makes so wide a gap too narrow, by a few tenths of an eV or, in the widest, by over 2 eV, so levels may lie further from one edge or both than is given, and one just inside the true gap may be missed. The edges' error also passes into the formation energies of charged states, and of those with a shallow or localised carrier.", "The remaining notes are on the crystal's structure and ground state.", "The gap of an oxide of Zn, Cd, In or tetravalent Sn in r²SCAN is often half the real one."], "values": {"host_band_gap_eV": 2.57, "stable_charges": [3, 1, 0], "further_charges_may_be_stable": true, "transition_levels": [{"charges": "+3/+1", "above_valence_band_eV": null, "below_conduction_band_eV": null}, {"charges": "+1/0", "above_valence_band_eV": null, "below_conduction_band_eV": null}], "formation_energy_with_fermi_level_at_valence_band_top_eV": {"+3": null, "+2": null, "+1": null, "0": 3.01, "-1": 5.6}, "formation_energy_with_fermi_level_in_mid_gap_eV": null, "growth_for_these_energies": {"favours_the_defect": "most", "chemical_potentials_from_elements_at_0_K_eV": {"N": -1.03, "O": -2.49}, "in_equilibrium_with": ["N₂ gas at 1000 K and 1 bar", "solid Sn₃O₄ (structure by analogy)"]}, "unpaired_electrons": {"+3": null, "+1": null, "0": 1}}, "structure": {"cell": {"a": 5.101}, "sites": [["Sn", "4a", 0, 0, 0], ["O", "8c", 0.3397, 0.3397, 0.3397]], "relaxed_in": "r²SCAN", "starting_structure": "a calculated one from the Materials Project"}, "ground_state": {"method": "r²SCAN", "program": "our DFT code", "energy_above_hull_meV_per_atom": 99, "magnetic_order": "none"}, "notes_on_the_results": {"notes": ["Charges from +3 to −1 were calculated, in a supercell of 96 atoms whose images lie 10.2 Å apart. There, at one mean-value k-point, away from Γ, VASP relaxed 15 defect structures with PBEsol, and then, with r²SCAN, the best at each charge that the defect held. A relaxation stops, often at its first step in the second functional, once it is predicted to gain under 4 meV more in the first or 8 meV in the second, and that gain is counted. One that runs out of steps may have up to 50 meV left. The size correction (after Kumagai and Oba) uses a static permittivity of 21.", "Aligned by the mean electrostatic potential, HSE06's valence-band top lies 0.85 eV below r²SCAN's, and its conduction-band bottom 0.09 eV above r²SCAN's, whose gap is 1.62 eV with the supercell's settings. These values leave out spin–orbit coupling, which hardly changes the ground state's gap. Unless it is said below, a deep level stays put while those edges move, so its depth changes by that edge's shift.", "The formation energies and levels are from single points in our DFT code with r²SCAN, at the same k-point, on the structures that VASP relaxed: the perfect cell's and the defect's at charges of +3, +2, +1, 0 and −1. The elements' energies are our DFT code's too, as the chemical potentials are. The structures, the spins and the orbitals that decide which states count are VASP's. So are r²SCAN's own gap and band edges above.", "No negative state was found to be stable in the gap (though the crossing (0/−1) lies only 0.02 eV inside the conduction band).", "At a charge of 0, with one unpaired electron and 74% of the atoms' spin on one N, it has 3 Sn at 2.11 Å, where O had 3 Sn at 2.08 Å. At a charge of +1, it has 1 O at 1.50 Å and 3 Sn at 2.21 Å, where O had 3 Sn at 2.08 Å, and lies 0.6 Å off the site, and one O atom has moved 0.7 Å towards the defect's site. At a charge of +3, it has 2 O at 1.43 to 1.50 Å and 2 Sn at 2.17 to 2.25 Å, where O had 3 Sn at 2.08 Å (of which 1 Sn is now 3.30 Å away), and lies 1.2 Å off the site, and one O atom has moved 0.7 Å towards the defect's site.", "N₂ and O₂ are taken as no richer than at 1000 K and 1 bar, and all else is at 0 K. With the Fermi level near enough to the valence-band top its energy is below zero, so it would form until it had pushed the Fermi level back.", "With two or more holes, this defect may have a lower structure than the search found, since the atoms around it can then bond or move in more ways than were tried. So the values that this is likeliest to change aren't given, and the others are for the structures that were found.", "The remaining notes are on the crystal's structure and ground state.", "The crystal lies 99 meV per atom above another structure of this formula, one from the Materials Project in space group P4_2/mnm."]}, "run_times": {"this_property": ["Our DFT code, r²SCAN single point (12 atoms, 5×5×5 k-mesh): 7 s on 4 vCPUs (Intel Xeon).", "Our DFT code, HSE06 single point with band energies (12 atoms, 5×5×5 k-mesh, bands at 1 k-point): 22 s on 16 vCPUs (Intel Xeon).", "Our DFT code, r²SCAN single point with band energies (12 atoms, 128 k-points, bands at 4 k-points): 6 s on 4 vCPUs (Intel Xeon).", "Our DFT code, r²SCAN DFPT Γ-point phonons, permittivity and Born charges with their ground state (12 atoms, 108 k-points, further k-points of its own for the field's response): 27 s on 16 vCPUs (AMD EPYC).", "pydefect, finite-size charge corrections, 16 runs: 2 to 3 s each on 4 vCPUs, summing to 41 s.", "Our DFT code, r²SCAN single point, 6 runs (96 atoms, 1 k-point): from 9 s to 86 s (charged cell) on 4 vCPUs, summing to 4.0 min.", "Its runs, timed or not, include those on the perfect crystal, and any on an element, but not those behind its hull of competing phases."]}}